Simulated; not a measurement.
{"formula": "YSc4Mg5", "space_group": "P4/mmm", "property": "plasma frequency and Fermi velocity", "method": {"name": "r²SCAN", "program": "The DFT code and BoltzTraP2 26.3.1", "known_error": "In our tests on 28 metals, its plasma frequencies missed the measured ones by 13% in the median and were mostly too high, most of all in the magnets Fe and FeSn, at 1.7 and 2.6 times the measured."}, "notes": ["BoltzTraP2 interpolated the bands from 10160 irreducible k-points. The sums over the Fermi surface are at 300 K, without spin–orbit coupling. The plasma frequency is Drude's, unscreened. All electrons are taken to have one mean free path λ, which isn't calculated. Correlations that make electrons heavier are left out.", "These are the figures of the magnetic order that is given, and can change much with that order."], "caution": "The crystal's structure or ground state is in some doubt; see the notes after the results.", "structure": {"cell": {"a": 3.62, "c": 18.453}, "sites": [["Y", "1a", 0, 0, 0], ["Sc", "2g", 0, 0, 0.209], ["Sc", "2g", 0, 0, 0.4032], ["Mg", "1d", 0.5, 0.5, 0.5], ["Mg", "2h", 0.5, 0.5, 0.1126], ["Mg", "2h", 0.5, 0.5, 0.3057]], "relaxed_in": "r²SCAN", "starting_structure": "a calculated one from the Alexandria database"}, "values": {"plasma_frequency_eV": 3.14, "rms_fermi_velocity_1e5_m_per_s": 3.23, "resistivity_times_mean_free_path_1e-16_ohm_m2": 18.1, "lowest_plasma_frequency_eV": 2.9, "highest_plasma_frequency_eV": 3.26, "resistivity_times_mean_free_path_along_best_axis_1e-16_ohm_m2": 17.0, "resistivity_times_mean_free_path_along_worst_axis_1e-16_ohm_m2": 20.9, "spin_polarisation_of_current_percent": 0}, "ground_state": {"method": "r²SCAN", "program": "dft", "energy_above_hull_meV_per_atom": 7, "magnetic_order": "ferrimagnetic", "kind_of_order_is_decided_in_this_method": false}, "notes_on_the_results": {"notes": ["The plasma frequency is 3.26 eV in the ab plane and 2.90 along c, with a root mean square of 3.14.", "The resistivity times λ is 17.0 × 10⁻¹⁶ Ω m² in the ab plane and 20.9 along c, with a harmonic mean of 18.1.", "The mean plasma frequency is 2.22 eV for the majority spin and 2.22 eV for the minority spin, which add in squares. In these sums the two spins have 0.43 and 0.44 states per eV and atom, with root-mean-square velocities of 3.26 and 3.21 × 10⁵ m/s. With one relaxation time, the current's spin polarisation is 0%.", "The remaining notes are on the crystal's structure and ground state.", "The magnetic order is undecided, since the lowest states are too close to rank with confidence. DFT often gives a metal weak moments that the real one lacks, so this one's may not be real."]}, "run_times": {"this_property": ["r²SCAN single point with band energies, 36 runs (20 atoms, 200 k-points, spin-polarised): from 87 s (bands at 90 k-points) to 3.5 min (bands at 620 k-points) on 16 vCPUs, summing to 99 min.", "BoltzTraP2, band interpolation and Boltzmann transport, 5 runs (20 atoms): from 4 s (35 bands, 42 irreducible k-points) to 16 s (38 bands, 1,368 irreducible k-points) on 4 vCPUs (AMD EPYC), summing to 36 s.", "BoltzTraP2, band interpolation and Boltzmann transport, 2 runs (20 atoms, 38 bands): 66 s (3,718 irreducible k-points) and 7.8 min (10,160 irreducible k-points) on 32 vCPUs (AMD EPYC).", "Together these used 31 vCPU-hours."]}}